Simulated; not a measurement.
{"formula": "KPb2OsO6", "space_group": "P2_1/c", "property": "electric field gradients and quadrupole couplings", "method": {"name": "r²SCAN", "program": "dft", "known_error": "These runs use the DFT code's usual PAW data, as the ground state did."}, "notes": ["The gradients are for atoms at rest. Vzz is the tensor's principal value of largest size. A coupling is the size of eQVzz/h, for the isotope's tabulated quadrupole moment Q (Stone, IAEA, INDC(NDS)-0833, 2021). A site's number counts its element's sites in the structure's order.", "Spin–orbit coupling is left out, which can move the gradients at and beside Pb and Os. In our tests it moved some heavy elements' by next to nothing, and Bi's in Bi₂Se₃ by over half.", "We haven't compared a gradient at Pb and Os with measurement, so the known error doesn't cover it.", "The gradients are those of the magnetic state, whose order, uneven filling of the orbitals or slight distortion can give a site a gradient or an asymmetry that the structure's symmetry forbids. Where it makes a site's atoms differ, the largest is given. An NQR line leaves out the hyperfine field of that order, which would split it.", "The gradient at Os depends on how its open d shell is filled, which spin–orbit coupling, left out here, can change. In our tests on four salts of Fe with nearly degenerate d orbitals, the splittings were mostly 1.6 to 3 times too large.", "The remaining notes are on the crystal's structure and ground state.", "Without a U, r²SCAN can turn an insulating oxide or halide with moments into a metal.", "The magnetic orders were compared without spin–orbit coupling, which is strong on Os, and can change which is lowest.", "r²SCAN can give a metal moments that are too large, or that the real one lacks, and can choose the wrong order."], "caution": "Some of these results are doubtful; see the notes after them.", "structure": {"cell": {"a": 5.657, "b": 6.564, "c": 9.994, "beta": 123.26}, "sites": [["K", "2a", 0, 0, 0], ["Pb", "4e", 0.2177, 0.0393, 0.7216], ["Os", "2d", 0.5, 0, 0.5], ["O", "4e", 0.1876, 0.1458, 0.4845], ["O", "4e", 0.2485, 0.7123, 0.8908], ["O", "4e", 0.418, 0.1095, 0.3032]], "relaxed_in": "r²SCAN", "starting_structure": "a calculated one from the Alexandria database"}, "values": {"sites": {"K": {"Vzz_1e21_V_per_m2": -3.77, "asymmetry": 0.6, "isotope": "39K", "quadrupole_coupling_size_MHz": 5.5, "highest_NQR_line_MHz": 2.91}, "Pb": {"Vzz_1e21_V_per_m2": 6.85, "asymmetry": 0.96}, "Os": {"Vzz_1e21_V_per_m2": 5.85, "asymmetry": 0.59, "Vzz_axis": "at 71° to its shortest bond (to O)", "isotope": "189Os", "quadrupole_coupling_size_MHz": 122, "highest_NQR_line_MHz": 64.2}, "O1": {"Vzz_1e21_V_per_m2": -4.08, "asymmetry": 0.76, "isotope": "17O", "quadrupole_coupling_size_MHz": 2.53, "highest_NQR_line_MHz": 0.696}, "O2": {"Vzz_1e21_V_per_m2": -2.09, "asymmetry": 0.36, "isotope": "17O", "quadrupole_coupling_size_MHz": 1.29, "highest_NQR_line_MHz": 0.379}, "O3": {"Vzz_1e21_V_per_m2": -4.32, "asymmetry": 0.05, "isotope": "17O", "quadrupole_coupling_size_MHz": 2.67, "highest_NQR_line_MHz": 0.802}}}, "ground_state": {"method": "r²SCAN", "program": "dft", "energy_above_hull_meV_per_atom": 16, "magnetic_order": "ferromagnetic", "kind_of_order_is_decided_in_this_method": false}, "notes_on_the_results": {"notes": ["By Löwdin's projections in the DFT code, Os's d orbitals hold 5.53 electrons, and dxy + dx²−y² − (dxz + dyz)/2 − dz² is +0.07, with z along the axis of Vzz. These counts move charge from anions to cations, so they compare only between sites with like neighbours, and to about 0.03 electron. A positive imbalance makes Vzz more positive, but uneven p orbitals, which aren't counted, often outweigh it.", "At K, Pb, O1, O2 and O3, a coarser mesh of k-points may change the gradient by up to a quarter, or by 0.04 × 10²¹ V/m² where it is small.", "Where the asymmetry is near 1, Vzz's sign and axis say little.", "The remaining notes are on the crystal's structure and ground state.", "The magnetic order is undecided, since the lowest states are too close to rank with confidence."]}, "run_times": {"this_property": ["r²SCAN single point with electric field gradients (20 atoms, 630 k-points, spin-polarised): 2.3 min on 16 vCPUs (Intel Xeon).", "r²SCAN single point with electric field gradients on a coarser k-mesh as a check (20 atoms, 300 k-points, spin-polarised): 45 s on 16 vCPUs (Intel Xeon).", "r²SCAN single point (20 atoms, 288 k-points, spin-polarised): 99 s on 16 vCPUs (Intel Xeon).", "Together these used 76 vCPU-minutes."]}}